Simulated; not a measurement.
{"formula": "Rb3CaMn2Cl9", "space_group": "P-3m1", "property": "refractive index and optical absorption", "method": {"name": "r²SCAN+U+rVV10 by independent particles, moved to HSE06's gap, without excitons, local fields, phonons or spin–orbit coupling", "program": "dft", "known_error": "We have no test on magnets, and in our tests on 54 other crystals with direct gaps over 1.2 eV, it missed the refractive index measured below the gap by 3% on average."}, "notes": ["In a magnet one shift for all transitions is crude, and those within an ion's own shell, which colour many such crystals, are missing.", "The onsets share the error of HSE06's gap. We have no test on such salts of divalent manganese, and in our tests on ten ionic halides without moments, to which it gave 4 to 6 eV, HSE06 was 1.1 to 2.6 eV narrower than the measured band gap.", "The remaining notes are on the crystal's structure and ground state.", "In our tests on five chlorides and bromides, the gap in r²SCAN with a U was up to 1.5 eV too narrow.", "r²SCAN+U+rVV10 can choose the wrong magnetic order, or give one to a crystal that really has none."], "structure": {"cell": {"a": 7.247, "c": 8.896}, "sites": [["Rb", "1a", 0, 0, 0], ["Rb", "2d", "1/3", "2/3", 0.3282], ["Ca", "1b", 0, 0, 0.5], ["Mn", "2d", "1/3", "2/3", 0.8398], ["Cl", "3e", 0.5, 0, 0], ["Cl", "6i", 0.1717, 0.8283, 0.6749]], "relaxed_in": "r²SCAN+U+rVV10 (U = 1.7 eV on Mn)", "starting_structure": "a calculated one from the Alexandria database"}, "values": {"refractive_index_at_long_wavelengths": 1.7, "electronic_permittivity": 2.88, "refractive_index_at_589_nm": 1.72, "birefringence_at_long_wavelengths": 0.0, "birefringence_at_589_nm": 0.0, "abbe_number": 43, "onset_of_direct_absorption_at_1_per_μm_eV": 5.81, "onset_above_band_gap_eV": 0.04, "onset_of_direct_absorption_at_10_per_μm_eV": 6.17, "direct_absorption_at_589_nm_per_μm": 0, "efficiency_of_an_ideal_solar_cell_0.5_μm_thick_by_direct_absorption_percent": 0.0}, "ground_state": {"method": "r²SCAN+U+rVV10", "program": "dft", "energy_above_hull_meV_per_atom": 7, "magnetic_order": "antiferromagnetic"}, "notes_on_the_results": {"notes": ["Every transition is moved up by 0.89 eV, which makes the least direct gap 5.80 eV, as in HSE06. The band gap in HSE06 is 5.77 eV, and without phonons nothing is absorbed between the two.", "The transition across r²SCAN+U+rVV10's least direct gap, at A, is weak: its Kane energy 2|p|²/m is 0.27 eV, as a mean over polarisations (0.40 across c and 0.00 along c). That is summed over the 2 transitions within about 0.03 eV of the lowest. The first transition at that point whose mean Kane energy is 1 eV or more lies 0.73 eV higher.", "Some polarisation reaches 1 per μm at 5.80 eV, and at 5.89 eV all of them do, a spread of 0.09 eV. By axis, it is first reached at 5.80 eV across c and 5.89 eV along c.", "Up to 13 eV, the mean ε₂, smoothed by 0.1 eV, has 5 peaks, of which the lowest in energy and the most prominent are 2.8 at 7.1 eV, 3.7 at 8.9 eV, 4.3 at 10.0 eV and 3.4 at 11.4 eV."]}, "run_times": {"this_property": ["HSE06 single point with band energies (15 atoms, 18 k-points, bands at 2 k-points, spin-polarised): 1.9 min on 16 vCPUs (Intel Xeon).", "r²SCAN+U+rVV10 single point with independent-particle optics (15 atoms, 5×5×5 k-mesh, 153 bands, k·p interpolation between the k-points, spin-polarised): 99 s on 16 vCPUs (Intel Xeon).", "r²SCAN+U+rVV10 single point with independent-particle optics (15 atoms, 5×5×5 k-mesh, 1 k-point for the optics, 56 empty bands, spin-polarised): 1.8 min on 16 vCPUs (Intel Xeon).", "Together these used 85 vCPU-minutes."]}}